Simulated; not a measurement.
{"series": "Capture at the (-3/-4) level of defects on a site of Hf in Hf₀.₅Zr₀.₅O₂ in hafnia's polar orthorhombic form, with Hf and Zr in alternate (001) planes", "what_changes": "the atom that is put in", "about": "These values are gathered from the members' own records, and the series may have further members that aren't given here. A pair of members is compared in the methods that have both. The methods disagree on it if two put it in opposite orders, each by more than any stated margin, and it's otherwise too close to tell if one is within that margin. Signs are counted likewise. A percentage is null where the mean size is within the margin. Agreement between methods doesn't show that they're right.", "quantities": [{"quantity": "the level above the valence band, in eV", "methods_and_checks": ["DFT, in supercells of 120 to 224 sites, with the screened hybrid HSE06, r²SCAN with 1/ε∞ of exact exchange (DD-r²SCAN), the middle-range hybrid HISS and plain r²SCAN. Each has its own band edges and its own curves, along the line between the two charges' minima. A small v is a vacancy. HSE06's levels passed their lab check, missing 55 measured ones, mostly in Si, Ge and GaN, by 0.13 eV on average (10% of the gap), while HISS's and r²SCAN's failed it. HSE06's differences within a host missed by 0.14 eV, nearly their own mean size, its only three in oxides were about 0.4 eV too shallow, and no gate oxide or silicon nitride was checked."], "members": [{"member": "v_Hf", "note": "-3 is never the stable charge. Its own record has further notes.", "HSE06": 1.72, "DD-r²SCAN": 2.16, "HISS": 2.34, "r²SCAN": 0.99}, {"member": "Ta_Hf", "note": "Its own record has further notes. It's outside the gap in r²SCAN.", "HSE06": 5.44, "DD-r²SCAN": 5.81, "HISS": 6.16, "r²SCAN": 4.63}, {"member": "W_Hf", "note": "Its own record has further notes. It's outside the gap in r²SCAN.", "HSE06": 5.37, "DD-r²SCAN": 5.88, "HISS": 6.22, "r²SCAN": 4.56}, {"member": "Pt_Hf", "note": "-3 is never the stable charge. Its own record has further notes. In Pt_Hf(-3), Pt has left its site. In Pt_Hf(-4), Pt has left its site.", "HSE06": 3.74, "DD-r²SCAN": 4.14, "HISS": 4.55, "r²SCAN": 2.89}, {"member": "Au_Hf", "note": "-4 is never the stable charge. Its own record has further notes. In Au_Hf(-3), Au has left its site. In Au_Hf(-4), Au has left its site.", "HSE06": 5.26, "DD-r²SCAN": 5.62, "HISS": 6.05, "r²SCAN": 4.33}], "agreement": {"margin": 0.03, "all methods": {"on_each_member's_sign": {"agree": 5, "disagree": 0}, "on_each_pair's_order": {"agree": 9, "disagree": 1}}, "DD-r²SCAN against HSE06": {"on_each_member's_sign": {"agree": 5, "disagree": 0}, "on_each_pair's_order": {"agree": 9, "disagree": 1}, "mean_difference": 0.416, "mean_absolute_difference_as_percent_of_the_mean_size": 9.7, "mean_absolute_difference_in_changes_between_members_as_percent_of_their_mean_size": 4.1}, "HISS against HSE06": {"on_each_member's_sign": {"agree": 5, "disagree": 0}, "on_each_pair's_order": {"agree": 9, "disagree": 1}, "mean_difference": 0.758, "mean_absolute_difference_as_percent_of_the_mean_size": 17.6, "mean_absolute_difference_in_changes_between_members_as_percent_of_their_mean_size": 6.1}, "r²SCAN against HSE06": {"on_each_member's_sign": {"agree": 5, "disagree": 0}, "on_each_pair's_order": {"agree": 10, "disagree": 0}, "mean_difference": -0.826, "mean_absolute_difference_as_percent_of_the_mean_size": 19.2, "mean_absolute_difference_in_changes_between_members_as_percent_of_their_mean_size": 4.9}}}, {"quantity": "the mean of the two charges' relaxation energies, in eV", "methods_and_checks": ["DFT, in supercells of 120 to 224 sites, with the screened hybrid HSE06, r²SCAN with 1/ε∞ of exact exchange (DD-r²SCAN), the middle-range hybrid HISS and plain r²SCAN. Each has its own band edges and its own curves, along the line between the two charges' minima. A small v is a vacancy. These missed their lab check: 20 in HSE06, mostly in GaN, were too large by 0.17 eV on average (53% of their mean), as an offset and not a factor, though changes within a host were good to 28%."], "members": [{"member": "v_Hf", "note": "-3 is never the stable charge. Its own record has further notes.", "HSE06": 1.53, "DD-r²SCAN": 1.62, "HISS": 1.78, "r²SCAN": 1.18}, {"member": "Ta_Hf", "note": "Its own record has further notes. HSE06's, DD-r²SCAN's and r²SCAN's rest on an extended curve.", "HSE06": 0.99, "DD-r²SCAN": 1.05, "HISS": 1.06, "r²SCAN": 0.92}, {"member": "W_Hf", "note": "Its own record has further notes.", "HSE06": 1.0, "HISS": 1.09, "r²SCAN": 0.87}, {"member": "Pt_Hf", "note": "-3 is never the stable charge. Its own record has further notes. In Pt_Hf(-3), Pt has left its site. In Pt_Hf(-4), Pt has left its site.", "HSE06": 1.51, "DD-r²SCAN": 1.58, "HISS": 1.65, "r²SCAN": 1.38}, {"member": "Au_Hf", "note": "-4 is never the stable charge. Its own record has further notes. In Au_Hf(-3), Au has left its site. In Au_Hf(-4), Au has left its site. HSE06's, DD-r²SCAN's, HISS's and r²SCAN's rest on an extended curve.", "DD-r²SCAN": 1.62, "HISS": 1.65}]}, {"quantity": "the classical barrier to capturing an electron, in eV, where the level is in the gap and the curves give one under 2.5", "methods_and_checks": ["DFT, in supercells of 120 to 224 sites, with the screened hybrid HSE06, r²SCAN with 1/ε∞ of exact exchange (DD-r²SCAN), the middle-range hybrid HISS and plain r²SCAN. Each has its own band edges and its own curves, along the line between the two charges' minima. A small v is a vacancy. These missed their lab check: half of 16 in HSE06 were 0.12 to 2.3 eV where the measured activation energy is under 0.09, so a high one doesn't show that the real capture is slow."], "members": [{"member": "v_Hf", "note": "-3 is never the stable charge. Its own record has further notes."}, {"member": "Ta_Hf", "note": "Its own record has further notes. DD-r²SCAN's and HISS's rest on an extended curve.", "DD-r²SCAN": 0.06}, {"member": "W_Hf", "note": "Its own record has further notes.", "DD-r²SCAN": 0.08}, {"member": "Pt_Hf", "note": "-3 is never the stable charge. Its own record has further notes. In Pt_Hf(-3), Pt has left its site. In Pt_Hf(-4), Pt has left its site.", "HISS": 0.09, "r²SCAN": 0.02}, {"member": "Au_Hf", "note": "-4 is never the stable charge. Its own record has further notes. In Au_Hf(-3), Au has left its site. In Au_Hf(-4), Au has left its site. DD-r²SCAN's, HISS's and r²SCAN's rest on an extended curve."}]}, {"quantity": "the classical barrier to capturing a hole, in eV, where the level is in the gap and the curves give one under 2.5", "methods_and_checks": ["DFT, in supercells of 120 to 224 sites, with the screened hybrid HSE06, r²SCAN with 1/ε∞ of exact exchange (DD-r²SCAN), the middle-range hybrid HISS and plain r²SCAN. Each has its own band edges and its own curves, along the line between the two charges' minima. A small v is a vacancy. These missed their lab check: half of 16 in HSE06 were 0.12 to 2.3 eV where the measured activation energy is under 0.09, so a high one doesn't show that the real capture is slow."], "members": [{"member": "v_Hf", "note": "-3 is never the stable charge. Its own record has further notes. HSE06's, DD-r²SCAN's, HISS's and r²SCAN's rest on an extended curve.", "HSE06": 0.01, "DD-r²SCAN": 0.05, "HISS": 0.06, "r²SCAN": 0.02}, {"member": "Ta_Hf", "note": "Its own record has further notes. HSE06's is over 2.5."}, {"member": "W_Hf", "note": "Its own record has further notes. HSE06's is over 2.5."}, {"member": "Pt_Hf", "note": "-3 is never the stable charge. Its own record has further notes. In Pt_Hf(-3), Pt has left its site. In Pt_Hf(-4), Pt has left its site. HSE06's is not found, as too few points count."}, {"member": "Au_Hf", "note": "-4 is never the stable charge. Its own record has further notes. In Au_Hf(-3), Au has left its site. In Au_Hf(-4), Au has left its site. HSE06's is over 2.5."}]}]}